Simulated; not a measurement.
{"formula": "Ba3ScSb2O9", "space_group": "P-3m1", "property": "plasma frequency and Fermi velocity", "method": {"name": "r²SCAN", "program": "The DFT code and BoltzTraP2 26.3.1", "known_error": "In our tests on 28 metals, its plasma frequencies missed the measured ones by 13% in the median and were mostly too high, most of all in the magnets Fe and FeSn, at 1.7 and 2.6 times the measured."}, "notes": ["BoltzTraP2 interpolated the bands from 306 irreducible k-points. The sums over the Fermi surface are at 300 K, without spin–orbit coupling. The plasma frequency is Drude's, unscreened. All electrons are taken to have one mean free path λ, which isn't calculated. Correlations that make electrons heavier are left out."], "caution": "The crystal's structure or ground state is in some doubt; see the notes after the results.", "values": {"plasma_frequency_eV": 2.06, "rms_fermi_velocity_1e5_m_per_s": 4.46, "resistivity_times_mean_free_path_1e-16_ohm_m2": 57.1, "lowest_plasma_frequency_eV": 0.79, "highest_plasma_frequency_eV": 2.46, "resistivity_times_mean_free_path_along_best_axis_1e-16_ohm_m2": 41.6, "resistivity_times_mean_free_path_along_worst_axis_1e-16_ohm_m2": 226}, "structure": {"cell": {"a": 5.879, "c": 7.192}, "sites": [["Ba", "1a", 0, 0, 0], ["Ba", "2d", "1/3", "2/3", 0.3335], ["Sc", "1b", 0, 0, 0.5], ["Sb", "2d", "1/3", "2/3", 0.8271], ["O", "3e", 0.5, 0, 0], ["O", "6i", 0.1701, 0.8299, 0.669]], "relaxed_in": "r²SCAN", "starting_structure": "a calculated one from the Alexandria database"}, "ground_state": {"method": "r²SCAN", "program": "dft", "energy_above_hull_meV_per_atom": 60, "magnetic_order": "none"}, "notes_on_the_results": {"notes": ["The plasma frequency is 2.46 eV in the ab plane and 0.79 along c, with a root mean square of 2.06. On their own k-mesh, these sums have 0.12 states per eV and atom at the Fermi level.", "The resistivity times λ is 41.6 × 10⁻¹⁶ Ω m² in the ab plane and 226 along c, with a harmonic mean of 57.1.", "The remaining notes are on the crystal's structure and ground state.", "The ground state's Fermi level lies about 1.7 eV above a gap of about 1.4 eV, with 1 electron between them for every 15 atoms.", "By the formula's charges, its Sb has a partly filled s shell, so in the real crystal those ions may split into two valences and open a gap. In our tests BaBiO₃, SrBiO₃ and BiO₂ were metals with one Bi site, but had gaps in lower forms with two."]}, "run_times": {"this_property": ["r²SCAN single point with band energies, 5 runs (15 atoms, 288 k-points): from 9 s (bands at 55 k-points) to 19 s (bands at 320 k-points) on 16 vCPUs (AMD EPYC), summing to 69 s.", "BoltzTraP2, band interpolation and Boltzmann transport, 3 runs (15 atoms, 1 band): from 2 s (55 irreducible k-points) to 3 s (306 irreducible k-points) on 4 vCPUs (AMD EPYC), summing to 7 s.", "Together these used 19 vCPU-minutes."]}}